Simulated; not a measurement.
{"formula": "Ba2NpSe4", "space_group": "Pbam", "property": "magnetic ground state among collinear orders", "method": {"name": "r²SCAN+rVV10", "program": "dft", "known_error": "On compounds of Ce, Yb and the actinides in our tests, it told rightly whether a magnet has a net moment or is an antiferromagnet in 29 of 41, and gave moments to 30 of 43 that have no magnetic order."}, "notes": ["The moments are spins alone, and a site's is that within a sphere whose radius is about 0.4 of its atom's shortest bond.", "A label such as Se1 counts that element's sites, in the structure's order.", "A partly filled 5f shell has several states in r²SCAN, and a calculation can end in one that is up to 0.1 eV per atom above the lowest, with another gap and another ranking of the magnetic orders.", "The moments on neptunium are the spins alone, without the orbital moment, which opposes the spin and is usually as large or larger. The real moments on neptunium, and their order, may be quite different, or they may vanish.", "r²SCAN puts the filled 5f levels of neptunium too high and the empty ones too low, so the real gap may be much wider than r²SCAN's."], "caution": "Some of these results are doubtful; see the notes after them.", "values": {"magnetic_order": "ferromagnetic", "kind_of_order_is_decided_in_this_method": false, "net_moment_μB_per_formula_unit": 3.0, "magnetisation_T": 0.15, "site_moments_μB": {"Np": 3.05, "Se1": -0.06, "Se2": -0.05}, "list_of_orders": [{"order": "spins opposed in all of the Np–Np pairs at 4.47 Å and none at 7.55 Å", "energy_meV_per_magnetic_atom": -186}, {"order": "spins opposed in all of the Np–Np pairs at 4.47 Å and all at 7.55 Å", "energy_meV_per_magnetic_atom": -183}, {"order": "spins opposed in all of the Np–Np pairs at 4.47 Å and half at 7.55 Å", "energy_meV_per_magnetic_atom": -22}, {"order": "parallel spins", "energy_meV_per_magnetic_atom": 0}]}, "structure": {"cell": {"a": 8.039, "b": 12.78, "c": 4.469}, "sites": [["Ba", "4g", 0.083, 0.3199, 0], ["Np", "2b", 0, 0, 0.5], ["Se", "4g", 0.2176, 0.0524, 0], ["Se", "4h", 0.1316, 0.8003, 0.5]], "relaxed_in": "r²SCAN+rVV10", "starting_structure": "a calculated one from the Alexandria database"}, "ground_state": {"method": "r²SCAN+rVV10", "program": "dft", "energy_above_hull_meV_per_atom": 0}, "notes_on_the_results": {"notes": ["By their coarse meshes of k-points, the list's energies can be several meV off.", "The magnetic order is undecided, since the states that were compared may fill their orbitals differently. The values are for the one that ends lowest.", "This is the lowest state found from six collinear starts. The list's distances and energies, per Np, are from rougher runs with fewer k-points, on the structure relaxed from parallel spins. With the two compared states relaxed and with the full k-points, the best other state lies 190 meV per Np higher. The list leaves out further states, from +0.5 up.", "The rougher runs and the final ones disagree by far more than their k-points explain, so they probably reached different fillings of the orbitals. So the differences from parallel spins in the list aren't couplings of the spins, and the order is in doubt.", "Its bands and formation energy have no values with spin–orbit coupling, since the further runs for that didn't find the crystal's gap again, even without the coupling.", "The sizes of their spin moments in μB with the coupling, and in brackets without it, are: Np 2.89 (3.04), net 2.88 (3.00) per formula unit."]}}